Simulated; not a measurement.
{"formula": "C10H8F2O2", "space_group": "P1", "property": "effective masses", "method": {"name": "r²SCAN+rVV10 without spin–orbit coupling or phonons, as the bare bands' conductivity masses, averaged over each edge's carriers at 300 K", "program": "The DFT code and BoltzTraP2 26.3.1"}, "notes": ["A carrier's mass is the harmonic mean over directions.", "The distance to the next band is the least at one k-point, among the states within 0.1 eV of the edge.", "A density-of-states mass gives the effective density of states at 300 K, and can lie under the conductivity mass where a band isn't parabolic.", "Values are capped at 50 mₑ. A heavier mass is only rough, and the interpolation's noise can make it far too light.", "Coordinates of k are in the reciprocal axes of the conventional cell.", "The remaining notes are on the crystal's structure and ground state.", "In a crystal of molecules, the gap in r²SCAN+rVV10 was typically 35 to 45% narrower than by G₀W₀ in our tests."], "values": {"electron_mass_mₑ": 3.4, "electron_masses_by_direction_mₑ": {"at 24° from a": 2.1, "at 24° from [1−11]": 3.5, "at 18° from [1−1−1]": 8.7}, "electron_density_of_states_mass_mₑ": 3.2, "effective_density_of_conduction_states_at_300_K_per_cm3": 1.4e+20, "conduction_bottom_at": "zone-boundary point k = (0.5, 0.5, 0.5)", "distance_to_the_next_conduction_band_eV": 0.18, "hole_mass_mₑ": 16, "hole_masses_by_direction_mₑ": {"at 8° from the normal to the bc plane": 8.8, "at 2° from c": 17, "at 2° from the normal to the ac plane": "over 50"}, "hole_density_of_states_mass_mₑ": 9.6, "effective_density_of_valence_states_at_300_K_per_cm3": 7.4e+20, "valence_top_at": "zone-boundary point k = (0, 0.5, 0.5)", "distance_to_the_next_valence_band_eV": 0.04}, "structure": {"cell": {"a": 5.335, "b": 8.358, "c": 9.806, "alpha": 71.27, "beta": 75.35, "gamma": 77.57}, "sites": [["C", "1a", 0, 0, 0], ["C", "1a", 0.0008, 0.6644, 0.1759], ["C", "1a", 0.1518, 0.7718, 0.1897], ["C", "1a", 0.1569, 0.9393, 0.1042], ["C", "1a", 0.3975, 0.1997, 0.498], ["C", "1a", 0.4026, 0.7774, 0.7602], ["C", "1a", 0.386, 0.6034, 0.626], ["C", "1a", 0.4413, 0.0309, 0.5808], ["C", "1a", 0.5617, 0.311, 0.9899], ["C", "1a", 0.5974, 0.2746, 0.3911], ["C", "1a", 0.6796, 0.7612, 0.6628], ["C", "1a", 0.6884, 0.9358, 0.557], ["C", "1a", 0.676, 0.6185, 0.5946], ["C", "1a", 0.7402, 0.1535, 0.8226], ["C", "1a", 0.8528, 0.3209, 0.9527], ["C", "1a", 0.84, 0.1751, 0.3714], ["C", "1a", 0.8412, 0.8976, 0.9848], ["C", "1a", 0.8436, 0.7303, 0.0717], ["C", "1a", 0.8921, 0.0061, 0.4513], ["C", "1a", 0.965, 0.1703, 0.8881], ["H", "1a", 0.0064, 0.5333, 0.2433], ["H", "1a", 0.0868, 0.9356, 0.4319], ["H", "1a", 0.1453, 0.1917, 0.8073], ["H", "1a", 0.2812, 0.0172, 0.118], ["H", "1a", 0.2879, 0.6919, 0.5395], ["H", "1a", 0.3469, 0.4747, 0.6446], ["H", "1a", 0.3907, 0.777, 0.8727], ["H", "1a", 0.4345, 0.4317, 0.9908], ["H", "1a", 0.5082, 0.2155, 0.0952], ["H", "1a", 0.5627, 0.4066, 0.3268], ["H", "1a", 0.7613, 0.6504, 0.4774], ["H", "1a", 0.7849, 0.499, 0.6494], ["H", "1a", 0.7715, 0.1822, 0.7036], ["H", "1a", 0.8325, 0.7278, 0.7271], ["H", "1a", 0.896, 0.4407, 0.8707], ["H", "1a", 0.9325, 0.3101, 0.0475], ["O", "1a", 0.2637, 0.9455, 0.6892], ["O", "1a", 0.2784, 0.648, 0.7618], ["O", "1a", 0.5181, 0.2594, 0.8714], ["O", "1a", 0.6979, 0.9749, 0.879], ["F", "1a", 0.0394, 0.2478, 0.2703], ["F", "1a", 0.1603, 0.2945, 0.5219], ["F", "1a", 0.3038, 0.7077, 0.2927], ["F", "1a", 0.6927, 0.6304, 0.0551]], "relaxed_in": "r²SCAN+rVV10", "starting_structure": "a measured one from the Crystallography Open Database"}, "ground_state": {"method": "r²SCAN+rVV10", "program": "dft", "energy_above_hull_meV_per_atom": 288, "magnetic_order": "none"}, "notes_on_the_results": {"notes": ["Holes, whose edge lies at the zone-boundary point k = (0, 0.5, 0.5): 8.85 mₑ at 8° from the normal to the bc plane, 16.9 at 2° from c and 98 at 2° from the normal to the ac plane, with a harmonic mean of 16.4. Their density-of-states mass, with all bands and valleys, is 9.58 mₑ. At the edge's own wavevector, the next band lies 0.16 eV lower. Among the states within 0.1 eV of the edge, that vertical distance falls to about 0.04 eV.", "The remaining notes are on the crystal's structure and ground state.", "Its volume ends 8% smaller than in the measured structure from which it began. The calculation leaves out thermal and zero-point expansion."], "on_the_method": {"known_error": "We have no test on crystals of molecules or on bands as narrow as its electrons' and holes', whose masses depend strongly on the functional, and whose real carriers often hop as small polarons."}}, "run_times": {"this_property": ["r²SCAN+rVV10 single point with band energies, 5 runs (44 atoms, 30 k-points): from 14 s (bands at 20 k-points) to 76 s (bands at 320 k-points) on 16 vCPUs, summing to 3.0 min.", "BoltzTraP2, band interpolation and Boltzmann transport (44 atoms, 4 bands, 348 irreducible k-points): 3 s on 4 vCPUs (AMD EPYC).", "Together these used 47 vCPU-minutes."]}}